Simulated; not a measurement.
{"formula": "Sr4PS2", "space_group": "Cmcm", "property": "magnetic ground state among collinear orders", "method": {"name": "r²SCAN+rVV10", "program": "dft", "known_error": "On insulators without a U in our tests, it told rightly whether a magnet has a net moment or is an antiferromagnet in 124 of 135, missed measured ordered moments by 0.4 μB on average, and gave an order to 9 of 22 that really have none. Its competing phases and elements may have used any of our builds. Put on one zero, their energies agreed within 0.13 meV per atom in nine of ten, but about one magnetic run in fifty ended in another state."}, "notes": ["The moments are spins alone, and a site's is that within a sphere whose radius is about 0.4 of its atom's shortest bond.", "A label such as Sr1 counts that element's sites, in the structure's order."], "caution": "Some of these results are doubtful; see the notes after them.", "structure": {"cell": {"a": 4.267, "b": 13.868, "c": 14.232}, "sites": [["Sr", "4a", 0, 0, 0], ["Sr", "4c", 0, 0.4555, 0.25], ["Sr", "8f", 0, 0.2738, 0.6272], ["P", "4c", 0, 0.1149, 0.25], ["S", "8f", 0, 0.3662, 0.0576]], "relaxed_in": "r²SCAN+rVV10", "starting_structure": "a calculated one from the Alexandria database"}, "values": {"magnetic_order": "antiferromagnetic", "kind_of_order_is_decided_in_this_method": true, "net_moment_μB_per_formula_unit": 0.0, "site_moments_μB": {"Sr1": [0.01, -0.01], "Sr2": [0.06, -0.06], "Sr3": [0.04, -0.04], "P": [0.01, -0.01], "S": [0.01, -0.01]}, "list_of_orders": [{"order": "the ground state's order (spins opposed in all of the Sr2–Sr3 pairs at 4.14 Å, half of the Sr3–Sr3 pairs at 4.26 Å, all of the Sr2–Sr3 pairs at 5.93 Å and 4/5 of the Sr3–Sr3 pairs at 7.25 Å)", "energy_meV_per_magnetic_atom": -5.2}, {"order": "spins opposed in all of the Sr2–Sr3 pairs at 4.14 Å, 1/4 of the Sr3–Sr3 pairs at 4.26 Å, half of the Sr2–Sr3 pairs at 5.93 Å and 9/10 of the Sr3–Sr3 pairs at 7.25 Å", "energy_meV_per_magnetic_atom": -4.3}, {"order": "spins opposed in none of the Sr2–Sr3 pairs at 4.14 Å, half of the Sr3–Sr3 pairs at 4.26 Å, all of the Sr2–Sr3 pairs at 5.93 Å and 1/5 of the Sr3–Sr3 pairs at 7.25 Å", "energy_meV_per_magnetic_atom": -3.1}, {"order": "parallel spins", "energy_meV_per_magnetic_atom": 0}]}, "ground_state": {"method": "r²SCAN+rVV10", "program": "dft", "energy_above_hull_meV_per_atom": 80}, "notes_on_the_results": {"notes": ["By their coarse meshes of k-points, the list's energies can be several meV off.", "Spins are parallel out to 3.50 Å, and opposed in all of the Sr2–Sr3 pairs at 4.14 Å and in none at 4.21 Å. Each spin is spread over several atoms or lies between them. The spin density's absolute value adds up to 0.90 μB per formula unit, and the moments within atomic spheres, without their signs, to 0.17. The state that counts as parallel spins has a net moment of 1.00 μB per formula unit.", "This is the lowest state found from 20 collinear starts. The list's distances and energies, per magnetic atom, are from rougher runs with fewer k-points, on the structure relaxed from parallel spins. With the full k-points, and relaxed only where that promised a gain, this state lies 5.4 meV per magnetic atom below parallel spins. Relaxing this order promised next to no gain, so its structure is the one to which the parallel start relaxed. Most of the moment lies outside the spheres of the atoms that count as magnetic, so these energies aren't couplings between those atoms' spins. The list leaves out the starts that lost their opposed spins, or that were compared only on other k-points, and some higher states. In the list, the state at 0 is a metal. The atoms that count as magnetic here are 3/4 of the Sr."]}}